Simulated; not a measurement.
{"formula": "Li3Bi", "space_group": "Fm-3m", "property": "elastic stiffness", "method": {"name": "r²SCAN, from the stresses under strains of about 1% with the atoms relaxed, at 0 K", "program": "dft", "known_error": "In our tests of r²SCAN on semiconductors and insulators without moments, the bulk modulus was typically 6% from the measured one (167 crystals), and the shear modulus 4%, mostly too high (57)."}, "notes": ["The constants are the independent ones, in Voigt's notation.", "The first three moduli are a polycrystal's, as Hill's means of Reuss's and Voigt's bounds, and they give the sound speeds and the Debye temperature. The hydrostatic bulk modulus is a single crystal's, in the limit of zero pressure. The minimum conductivity is Cahill's estimate of what vibrations alone would carry in the same solid fully disordered, at high temperature, and isn't the crystal's.", "An elastically stable crystal can still have unstable vibrations.", "The values leave out spin–orbit coupling.", "The remaining notes are on the crystal's structure and ground state.", "A real form can lie above another if it is made at high pressure or temperature. DFT can also misrank two forms, as r²SCAN puts rutile above anatase, and hcp Co above bcc.", "Without spin–orbit coupling, the gap in r²SCAN of a compound of Pb, Bi or Po can be far wider than the real one, as it is in PbTe and Bi₂Te₃.", "With spin–orbit coupling a gap in r²SCAN is usually too narrow, so it needn't be nearer the real one than the gap without."], "caution": "Some of these results are doubtful; see the notes after them.", "values": {"bulk_modulus_GPa": 29.7, "shear_modulus_GPa": 23.7, "young_modulus_GPa": 56.1, "poisson_ratio": 0.18, "elastically_stable": true, "elastic_constants_GPa": {"C11": 41.9, "C12": 23.6, "C44": 43.8}, "density_g_per_cm3": 5.07, "hydrostatic_bulk_modulus_GPa": 29.7, "bulk_modulus_bounds_GPa": [29.7, 29.7], "shear_modulus_bounds_GPa": [17.4, 29.9], "universal_anisotropy_index": 3.6, "bulk_over_shear_modulus": 1.25, "young_moduli_along_x_y_z_GPa": [24.9, 24.9, 24.9], "linear_compressibilities_along_x_y_z_per_TPa": [11.2, 11.2, 11.2], "longitudinal_sound_speed_km_per_s": 3.48, "transverse_sound_speed_km_per_s": 2.16, "mean_sound_speed_km_per_s": 2.38, "debye_temperature_K": 267, "minimum_lattice_thermal_conductivity_W_per_m_K": 0.61}, "measured": ["Measured: density 5.06 g/cm³ (Fm-3m).", "Measured: density 5.03 g/cm³ (X-ray density)."], "structure": {"cell": {"a": 6.701}, "sites": [["Li", "4a", 0, 0, 0], ["Li", "8c", 0.25, 0.25, 0.25], ["Bi", "4b", 0.5, 0.5, 0.5]], "relaxed_in": "r²SCAN", "starting_structure": "a calculated one from the Materials Project"}, "ground_state": {"method": "r²SCAN", "program": "dft", "energy_above_hull_meV_per_atom": 7, "magnetic_order": "none"}, "notes_on_the_results": {"notes": ["The crystal is so anisotropic that its polycrystal's shear modulus, and what follows from that, is only a rough guide.", "The remaining notes are on the crystal's structure and ground state.", "The crystal lies 7 meV per atom above another structure of this formula, one from the Materials Project in space group P6_3/mmc."]}, "run_times": {"this_property": ["r²SCAN relaxation in a fixed cell for the elastic constants, 2 runs (4 atoms, 9×9×9 k-mesh, 3 steps): 8 s each on 4 vCPUs (AMD EPYC)."]}}